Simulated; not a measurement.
{"formula": "NiPd3Al4", "space_group": "P4/mmm", "property": "optical response and colour of a metal", "method": {"name": "r²SCAN", "program": "dft", "known_error": "In our tests on 21 metals, its reflectance near 633 nm missed the measured one by 4 percentage points in the median, but by 19 to 28 in copper, TiN and AuAl₂, and in an earlier test by 38 in VN."}, "notes": ["The spectrum is that of independent particles, without local fields or spin–orbit coupling. The free electrons' damping isn't calculated, but taken as 0.1 eV. The transitions between bands are smeared by 0.1 eV, and their lifetimes, which would smooth peaks and dips, are left out.", "A reflectance is a flat surface's at normal incidence, and the colour is that of its mirror reflection in daylight. They and ε are means over polarisations. The film is free-standing and has that mean ε, and the sunlight is AM1.5G. The sphere is far smaller than the wavelength, and a value for a range is a mean over photon energy. The dip is the lowest clear local minimum from 390 to 750 nm, and its place is only rough.", "The lowest plasmon is taken as the first energy at which ε₁ rises through zero with an ε₂ under 2, or under 5 if that zero is sharp. The strongest peak of energy loss can lie far higher. Over 8 eV ε₁ often grazes zero, so the plasmon can be many eV wide, and another zero could have counted. Its energy hasn't been tested against measurement."], "structure": {"cell": {"a": 2.986, "c": 12.2}, "sites": [["Ni", "1a", 0, 0, 0], ["Pd", "1b", 0, 0, 0.5], ["Pd", "2g", 0, 0, 0.2416], ["Al", "2h", 0.5, 0.5, 0.1121], ["Al", "2h", 0.5, 0.5, 0.3712]], "relaxed_in": "r²SCAN", "starting_structure": "a calculated one from the Alexandria database"}, "values": {"unscreened_plasma_energy_of_free_electrons_eV": 7.49, "least_unscreened_plasma_energy_over_polarisations_eV": 7.03, "polarisation_of_plasmon_and_onset": "none, as they are those of the mean ε", "lowest_plasmon_eV": 18.24, "interband_onset_eV": null, "reflectance_percent": {"450 nm": 35, "550 nm": 32, "633 nm": 61, "650 nm": 68}, "permittivity_at_633_nm": {"ε1": -4.6, "ε2": 3.7}, "dip_in_reflectance": {"wavelength_nm": 510, "reflectance_percent": 27}, "interband_ε2": {"0.5 eV": 27, "0.75 eV": 6.8, "1 eV": 3.2, "1.25 eV": 2.0, "1.5 eV": 1.5, "2 eV": 3.2, "3 eV": 9.8, "5 eV": 6.2}, "plasmonic_quality_−ε1/ε2_at_633_nm": 1.2, "colour_CIELAB": {"L*": 67, "a*": 23, "b*": 5, "C*": 23}, "sunlight_absorbed_by_an_opaque_piece_percent": 30, "daylight_through_a_10_nm_film_percent": 61, "width_of_hyperbolic_range_eV": 0.0, "absorption_of_a_small_sphere_in_water_um2_per_um3": {"400 to 700 nm": 30, "700 to 1350 nm": 2.8}, "mean_interband_ε2_from_800_to_2500_nm": 5.7}, "ground_state": {"method": "r²SCAN", "program": "dft", "energy_above_hull_meV_per_atom": 35, "magnetic_order": "none"}, "notes_on_the_results": {"notes": ["The free electrons' plasma energy is 7.49 eV (7.7 across c and 7.0 along c). The mean ε₁ first rises through zero at 2.28 eV, but with an ε₂ of 4.8 that is too damped to count as a plasmon. With such a loss a zero counts only if its width is under a fifth of its energy, and this one's width is 0.77 eV. The lowest zero that is sharp, or has little loss, is the plasmon at 18.24 eV. By axis, the lowest plasmons are: none under 8 eV (a zero at 2.29 eV is too damped) across c and 2.28 eV along c.", "Up to 8 eV, the mean ε₂ of the transitions between bands has a local peak of 10 at 3.5 eV. It is already over 1 at 0.3 eV, the lowest energy that is looked at, so no onset is given. A clear window, in which it stays under 1 just above the plasmon, is looked for only where the plasmon lies under 5 eV.", "At 633 nm, by axis, ε is −3.8 + 3.7i across c and −6.3 + 3.7i along c. Depending on the polarisation, it reflects 57% across c and 71% along c, a contrast of 14 points.", "Between 0.5 and 5 eV, a small sphere of it in water absorbs with its most prominent peak at 2.02 eV, where its cross-section for each volume is 51 μm² per μm³ and ε is −5.0 + 3.6i for the polarisation that absorbs most. The sphere's plasmon needs ε₁ near −3.5 and a small ε₂.", "From 3.33 eV to 4.00 eV, ε₁ is negative for one polarisation and positive for another, and that is the widest of several such stretches. But to count as hyperbolic it has to be larger in size than ε₂ in both, and no such range is 0.05 eV wide. Within that stretch it comes nearest at 3.64 eV, where ε is 1.7 + 10i across c and −1.7 + 11i along c."]}, "run_times": {"this_property": ["r²SCAN single point with independent-particle optics (8 atoms, 600 k-points, 300-point k-mesh for the optics, 99 bands, k·p interpolation between the k-points): 60 s on 4 vCPUs (AMD EPYC)."]}}